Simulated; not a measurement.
{"material": "amorphous Zr₅₉Y₃₅Ti₆ oxide", "nominal_atomic_percent": {"O": 64.6, "Ti": 2.12, "Y": 12.39, "Zr": 20.88}, "how_its_cells_were_made": "The learned potential PET-MAD-S 1.6 cooled 6 melts of about 97 atoms (starting temperature 3600 to 4500 K) at 85 to 300 K/ps, with its pressure corrected to DFT's, to 45% of their starting temperature, and then to 300 K in a few ps. VASP, in r²SCAN+rVV10 without spin, then relaxed each glass's atoms and volume at 0 K. Springs kept the hot anions from pairing. So fast a quench leaves more disorder than a real glass has, and the composition may really crystallise or unmix.", "remarks": ["Some of these results are doubtful; see the notes after them."], "cell": "Number 5 of 5. One cell's values scatter about the glass's.", "atoms_in_the_cell": {"O": 62, "Ti": 2, "Y": 12, "Zr": 20}, "structure": {"method": "A learned potential's quench, last relaxed in r²SCAN+rVV10 by our DFT code.", "cubic_cell_side_angstrom": 10.582, "positions_angstrom": {"O": [[9.03, 0.1, 10.32], [2.4, 3.23, 9.63], [0.17, 2.35, 7.5], [5.05, 4.2, 9.29], [10.07, 2.22, 4.95], [3.67, 1.2, 5.31], [2.86, 0.95, 7.95], [10.4, 2.57, 10.47], [1.54, 4.48, 5.39], [3.41, 5.94, 1.76], [2.39, 9.0, 7.95], [4.13, 3.44, 1.2], [1.76, 6.62, 6.82], [8.73, 4.77, 5.93], [5.86, 4.69, 5.87], [7.96, 8.21, 7.57], [7.49, 7.55, 5.21], [9.76, 9.32, 2.56], [6.34, 3.32, 2.89], [5.68, 6.54, 3.43], [8.39, 6.54, 2.43], [8.89, 5.34, 10.23], [3.53, 3.44, 6.8], [3.34, 6.36, 9.08], [10.34, 5.14, 3.75], [7.03, 8.92, 3.25], [8.26, 3.39, 8.37], [6.83, 0.21, 1.41], [9.08, 3.78, 1.77], [4.42, 8.23, 0.36], [0.99, 6.79, 2.34], [1.08, 5.68, 10.12], [1.82, 8.49, 0.35], [7.08, 2.46, 0.15], [3.79, 4.23, 3.99], [7.43, 2.26, 5.32], [6.18, 9.87, 5.77], [7.13, 8.33, 10.1], [9.73, 7.61, 0.46], [8.83, 9.98, 4.84], [1.43, 4.19, 1.63], [2.83, 6.83, 4.28], [8.57, 1.36, 3.01], [1.36, 0.28, 10.17], [5.46, 1.53, 7.33], [1.77, 1.55, 3.57], [3.54, 0.67, 1.56], [0.09, 0.82, 1.77], [7.03, 6.01, 8.53], [6.11, 5.62, 0.75], [4.93, 1.17, 10.03], [1.8, 9.4, 3.32], [10.45, 8.7, 8.91], [5.15, 9.55, 8.52], [3.76, 9.29, 5.31], [8.36, 0.37, 7.5], [5.18, 7.13, 6.53], [10.13, 6.14, 7.94], [10.34, 7.55, 5.17], [5.46, 0.95, 3.43], [0.9, 10.56, 5.78], [4.43, 8.87, 2.91]], "Ti": [[7.87, 9.52, 6.34], [7.15, 0.18, 3.23]], "Y": [[0.66, 0.13, 8.12], [8.57, 3.59, 3.85], [1.74, 2.27, 5.79], [3.39, 10.0, 10.05], [6.94, 0.03, 9.5], [1.73, 2.07, 1.05], [1.75, 8.48, 5.53], [5.32, 2.66, 5.21], [5.28, 7.41, 8.93], [6.27, 7.79, 1.49], [10.49, 4.03, 9.02], [3.63, 5.47, 6.02]], "Zr": [[8.95, 1.86, 0.97], [7.02, 4.37, 9.91], [10.57, 5.7, 5.87], [5.14, 4.85, 2.52], [7.12, 6.0, 6.5], [10.03, 5.67, 1.45], [5.34, 1.82, 1.39], [8.95, 7.93, 3.7], [10.54, 9.54, 0.58], [1.43, 7.27, 8.74], [3.01, 4.93, 10.52], [8.75, 2.27, 6.78], [8.79, 7.29, 9.28], [3.36, 0.13, 3.58], [4.28, 10.46, 6.91], [4.12, 2.58, 8.52], [2.76, 7.88, 2.06], [5.41, 8.15, 4.65], [1.88, 5.13, 3.35], [10.5, 0.46, 3.82]]}}, "density": {"method": "The volume that VASP's r²SCAN+rVV10 gave after the learned potential's quench.", "known_error": "It was 4% from the measured density (root mean square) in 45 oxide glasses and dense films.", "g_per_cm3": 5.58}, "thermal_conductivity": {"method": "Calculated by the harmonic theory of Allen and Feldman, in r²SCAN+rVV10 without spin, by our plane-wave PAW DFT code. That relaxed the cell's atoms again at its volume, to 0.003 eV/Å, and found its force constants by perturbation theory, at 500 eV and Γ. They were interpolated to 4×4×4 wavevectors, with the long-ranged forces of the Born charges. A mode's diffusivity sums its couplings to the others by the heat flux, and we gave that sum's delta function a Gaussian's standard deviation of 1.1 meV, which is four spacings of the lower half of the modes. The modes have Bose–Einstein statistics, and the structure is frozen at every temperature. Anharmonicity, the long free paths of sound waves, any electrons' heat and a film's interfaces are left out.", "known_error": "It usually reads low, and it failed its check on films. For about 55 bulk oxide glasses at room temperature, it gave a median 0.8 of the measured value, and 0.65 to 1.1 for eight in ten. About a quarter of those were measured as diffusivities, which we multiplied by our own heat capacities. For 19 oxide and nitride films the median was 0.8 too, but that range was 0.5 to 1.6, and it predicted the changes between one laboratory's films no better than assuming none. In–Zn and In–Ga–Zn oxides read 0.45 to 0.75, and no oxide of Hf or Zr could be checked. Other temperatures are nearly unchecked, and the cold values can be much lower still, as Si₃N₄'s was at 100 K.", "at_300_k_w_per_m_k": 1.08, "along_x_y_and_z_at_300_k_w_per_m_k": [1.02, 1.09, 1.13], "by_temperature_w_per_m_k": {"100 K": 0.526, "150 K": 0.75, "200 K": 0.904, "250 K": 1.01, "300 K": 1.08, "400 K": 1.16, "500 K": 1.21, "600 K": 1.24}}, "dielectric_response": {"method": "Perturbation theory in r²SCAN+rVV10 by our DFT code, on a shifted 2×2×2 mesh, with the ions' part from the harmonic modes at Γ. One soft mode can dominate that part in a cell.", "known_error": "These weren't themselves checked against measurements. In 356 oxide cells both constants were a median 2% above those of a method in VASP, whose static constant erred by about 25% against measured oxides. That one was 1.6 to 1.8 times too high for five of nine films with much La or Zr, and only 0.4 to 0.6 of the four highest measured constants, those of Nb₂O₅, SrTa₂O₆, LaLuO₃ and a bismuth borate.", "electronic_dielectric_constant": 4.64, "static_dielectric_constant": 24.6, "mean_born_charges_e": {"O": -2.56, "Ti": 4.6, "Y": 3.93, "Zr": 5.12}}, "notes_on_the_results": {"remarks": ["2 of the 6 melts showed Bragg peaks at first, and ended amorphous only when cooled again, faster.", "1 of the 6 melts ended with crystallites or stacked layers, and is left out."]}, "run_times": ["r²SCAN+rVV10 relaxation, perturbation theory with a field and Allen–Feldman sums in our DFT code (96 atoms): 510 s on 16 vCPUs (AMD EPYC)."]}